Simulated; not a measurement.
{"formula": "C7H10ClN3O3S", "space_group": "P-1", "property": "spin–orbit splittings at the band edges", "method": {"name": "r²SCAN with spin–orbit coupling", "program": "dft", "known_error": "In our tests on 11 semiconductors with no atom heavier than tellurium, r²SCAN's split-off energies were typically 5% under the measured ones (in Carrier and Wei, arXiv:cond-mat/0403409), while its gaps are usually too narrow, and its spin splittings have had only one test against measurement (Sakano et al., arXiv:1205.3005)."}, "notes": ["The bands, and so the gap, were made self-consistent with spin–orbit coupling, with no atom moved.", "The crystal has an inversion, which with time reversal keeps every level twofold, so no band's spins are split.", "Coordinates of k are in the reciprocal axes of the conventional cell.", "The remaining notes are on the crystal's structure and ground state.", "In a crystal of molecules, the gap in r²SCAN+rVV10 was typically 35 to 45% narrower than by G₀W₀ in our tests."], "values": {"r²SCAN_gap_without_the_coupling_eV": 3.98, "r²SCAN_gap_with_the_coupling_eV": 3.98, "valence_top_at": "zone-boundary point k = (0.5, 0, 0)", "conduction_bottom_at": "Γ", "valence_spin_splitting_meV": 0, "valence_spin_splitting_coefficient_α_eV_Å": 0, "conduction_spin_splitting_meV": 0, "conduction_spin_splitting_coefficient_α_eV_Å": 0}, "structure": {"cell": {"a": 7.046, "b": 7.288, "c": 11.307, "alpha": 79.75, "beta": 83.71, "gamma": 64.8}, "sites": [["C", "2i", 0.0327, 0.2668, 0.3869], ["C", "2i", 0.2172, 0.0853, 0.0517], ["C", "2i", 0.2339, 0.1433, 0.9285], ["C", "2i", 0.2518, 0.884, 0.0965], ["C", "2i", 0.2918, -0.0001, 0.8494], ["C", "2i", 0.3054, 0.7409, 0.0186], ["C", "2i", 0.3278, 0.7981, 0.896], ["H", "2i", 0.0395, 0.9844, 0.3834], ["H", "2i", 0.0747, 0.5288, 0.3742], ["H", "2i", 0.1747, 0.1991, 0.1113], ["H", "2i", 0.2498, 0.4855, 0.6142], ["H", "2i", 0.2607, 0.7211, 0.6071], ["H", "2i", 0.2352, 0.8403, 0.1924], ["H", "2i", 0.2847, -0.0093, 0.3763], ["H", "2i", 0.3059, 0.3004, 0.372], ["H", "2i", 0.3281, 0.5847, 0.0528], ["H", "2i", 0.3707, 0.6874, 0.8344], ["O", "2i", 0.0854, 0.1845, 0.6558], ["O", "2i", 0.402, 0.8715, 0.643], ["O", "2i", 0.4293, 0.1864, 0.6615], ["N", "2i", 0.1259, 0.066, 0.3832], ["N", "2i", 0.1472, 0.374, 0.3787], ["N", "2i", 0.176, 0.641, 0.599], ["S", "2i", 0.304, 0.0671, 0.6903], ["Cl", "2i", 0.1751, 0.3989, 0.8767]], "relaxed_in": "r²SCAN+rVV10", "starting_structure": "a measured one from the Crystallography Open Database"}, "ground_state": {"method": "r²SCAN+rVV10", "program": "dft", "energy_above_hull_meV_per_atom": 191, "magnetic_order": "none"}, "notes_on_the_results": {"notes": ["Without the coupling, neither edge is a threefold level that lies clear of the other bands, so no split-off energy is given."]}, "run_times": {"this_property": ["r²SCAN single point, 2 runs (50 atoms): 11 s (18 k-points) and 19 s (80 k-points) on 16 vCPUs (Intel Xeon).", "r²SCAN single point with band energies, 3 runs (50 atoms, 18 k-points): from 8 s (bands at 15 k-points) to 24 s (bands at 90 k-points) on 16 vCPUs, summing to 41 s.", "r²SCAN+SOC single point with band energies (50 atoms, 18 k-points, with a search for the band edges over many further k-points): 31 s on 16 vCPUs (Intel Xeon).", "Together these used 27 vCPU-minutes."]}}